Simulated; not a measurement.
{"formula": "Ag2MnGeSe4", "space_group": "Pmn2_1", "property": "infrared spectrum", "method": {"name": "r²SCAN+rVV10, from the harmonic vibrations at Γ and the Born charges, with those charges from Berry phases, and with the electronic permittivity in PBEsol+U (U = 3.9 eV on Mn)", "program": "dft", "known_error": "In our tests of r²SCAN on 200 measured infrared and Raman lines of 41 crystals, half of the frequencies were within 1.6% and nine in ten within 7%, soft ones worst, but no intensity was compared with a measurement; none of those tests was on a magnet."}, "notes": ["By symmetry, the optical modes are 10A2, seen in Raman spectra alone; and 13A1 + 9B1 + 13B2, seen in both Raman and infrared spectra.", "Only a few kinds of bond are examined in naming a mode's motion, so it may also stretch others.", "The magnetic order has less symmetry than the atoms, and the modes are averaged over its domains, so any splitting that it causes is left out.", "The lines are at their harmonic, transverse frequencies. Stability away from Γ wasn't calculated. Intensities are areas, averaged over directions and for a mole of the formula as it's written. A relative one has the largest as 100, and is null where symmetry forbids the line. Brackets give the direction of the field that is absorbed. Only the main shares of the kinetic energy are given.", "The remaining notes are on the crystal's structure and ground state.", "Without a U, the gap in r²SCAN+rVV10 of a compound with moments on an open d shell can be several times too narrow.", "r²SCAN+rVV10 can choose the wrong magnetic order, or give one to a crystal that really has none."], "caution": "Some of these results are doubtful; see the notes after them.", "structure": {"cell": {"a": 7.997, "b": 7.3, "c": 6.848}, "sites": [["Ag", "4b", 0.2604, 0.1837, 0], ["Mn", "2a", 0, 0.6494, 0.0327], ["Ge", "2a", 0, 0.3285, 0.5226], ["Se", "2a", 0, 0.3347, 0.1767], ["Se", "2a", 0, 0.6238, 0.6628], ["Se", "4b", 0.2417, 0.1625, 0.6229]], "relaxed_in": "r²SCAN+rVV10", "starting_structure": "a calculated one from the Materials Project"}, "values": {"infrared_active_lines": 35, "strongest_line_cm-1": 256, "its_intensity_km_per_mol": 195, "total_intensity_km_per_mol": 1079, "highest_polar_longitudinal_frequency_cm-1": 287, "lines": [{"frequency_cm-1": 21, "symmetry": "A2", "relative_intensity": null, "raman_active": true, "kinetic_energy": "Ag 69%, Se 31%"}, {"frequency_cm-1": 27, "symmetry": "B1 (∥ a)", "relative_intensity": 0, "raman_active": true, "kinetic_energy": "Se 37%, Ag 37%, Mn 18%"}, {"frequency_cm-1": 30, "symmetry": "A1 (∥ c)", "relative_intensity": 0, "raman_active": true, "kinetic_energy": "Ag 61%, Se 29%"}, {"frequency_cm-1": 35, "symmetry": "A2", "relative_intensity": null, "raman_active": true, "kinetic_energy": "Se 39%, Ag 35%, Mn 18%"}, {"frequency_cm-1": 39, "symmetry": "B2 (∥ b)", "relative_intensity": 0, "raman_active": true, "kinetic_energy": "Ag 56%, Se 29%"}, {"frequency_cm-1": 41, "symmetry": "A2", "relative_intensity": null, "raman_active": true, "kinetic_energy": "Ag 54%, Se 35%"}, {"frequency_cm-1": 41, "symmetry": "B1 (∥ a)", "relative_intensity": 0, "raman_active": true, "kinetic_energy": "Ag 73%, Se 27%"}, {"frequency_cm-1": 44, "symmetry": "A1 (∥ c)", "relative_intensity": 0, "raman_active": true, "kinetic_energy": "Ag 57%, Se 31%"}, {"frequency_cm-1": 53, "symmetry": "B2 (∥ b)", "relative_intensity": 0, "raman_active": true, "kinetic_energy": "Ag 51%, Se 36%"}, {"frequency_cm-1": 56, "symmetry": "A2", "relative_intensity": null, "raman_active": true, "kinetic_energy": "Ag 59%, Se 29%"}, {"frequency_cm-1": 62, "symmetry": "B1 (∥ a)", "relative_intensity": 0, "raman_active": true, "kinetic_energy": "Ag 73%, Se 19%"}, {"frequency_cm-1": 70, "symmetry": "A1 (∥ c)", "relative_intensity": 0, "raman_active": true, "kinetic_energy": "Se 36%, Ag 32%, Mn 19%"}, {"frequency_cm-1": 75, "symmetry": "A1 (∥ c)", "relative_intensity": 0, "raman_active": true, "kinetic_energy": "Se 41%, Ge 25%, Mn 22%"}, {"frequency_cm-1": 76, "symmetry": "B2 (∥ b)", "relative_intensity": 0, "raman_active": true, "kinetic_energy": "Se 44%, Mn 31%"}, {"frequency_cm-1": 92, "symmetry": "B2 (∥ b)", "relative_intensity": 12, "raman_active": true, "kinetic_energy": "Ag 68%, Se 21%"}, {"frequency_cm-1": 116, "symmetry": "A2", "relative_intensity": null, "raman_active": true, "kinetic_energy": "Se 68%, Ge 16%"}, {"frequency_cm-1": 117, "symmetry": "B2 (∥ b)", "relative_intensity": 3, "raman_active": true, "kinetic_energy": "Se 38%, Ag 26%, Ge 20%"}, {"frequency_cm-1": 125, "symmetry": "B1 (∥ a)", "relative_intensity": 11, "raman_active": true, "kinetic_energy": "Se 53%, Ag 30%"}, {"frequency_cm-1": 128, "symmetry": "A1 (∥ c)", "relative_intensity": 0, "raman_active": true, "kinetic_energy": "Ag 52%, Se 33%"}, {"frequency_cm-1": 132, "symmetry": "A1 (∥ c)", "relative_intensity": 5, "raman_active": true, "kinetic_energy": "Se 42%, Ag 26%, Mn 21%"}, {"frequency_cm-1": 135, "symmetry": "A2", "relative_intensity": null, "raman_active": true, "kinetic_energy": "Se 68%, Ag 32%"}, {"frequency_cm-1": 138, "symmetry": "B2 (∥ b)", "relative_intensity": 0, "raman_active": true, "kinetic_energy": "Se 53%, Ag 19%"}, {"frequency_cm-1": 145, "symmetry": "B1 (∥ a)", "relative_intensity": 12, "raman_active": true, "kinetic_energy": "Se 68%, Ag 23%"}, {"frequency_cm-1": 147, "symmetry": "B1 (∥ a)", "relative_intensity": 0, "raman_active": true, "kinetic_energy": "Se 98%"}, {"frequency_cm-1": 153, "symmetry": "A1 (∥ c)", "relative_intensity": 7, "raman_active": true, "kinetic_energy": "Se 91%"}, {"frequency_cm-1": 159, "symmetry": "B2 (∥ b)", "relative_intensity": 3, "raman_active": true, "kinetic_energy": "Se 83%"}, {"frequency_cm-1": 161, "symmetry": "A2", "relative_intensity": null, "raman_active": true, "kinetic_energy": "Se 78%, Ag 17%"}, {"frequency_cm-1": 170, "symmetry": "B2 (∥ b)", "relative_intensity": 3, "raman_active": true, "kinetic_energy": "Se 81%, Ag 18%"}, {"frequency_cm-1": 172, "symmetry": "A1 (∥ c)", "relative_intensity": 37, "raman_active": true, "kinetic_energy": "Se 77%, Ag 19%"}, {"frequency_cm-1": 176, "symmetry": "A2", "relative_intensity": null, "raman_active": true, "kinetic_energy": "Se 68%, Ag 29%"}, {"frequency_cm-1": 185, "symmetry": "B1 (∥ a)", "relative_intensity": 1, "raman_active": true, "kinetic_energy": "Se 71%, Ag 29%"}, {"frequency_cm-1": 194, "symmetry": "B2 (∥ b)", "relative_intensity": 4, "raman_active": true, "kinetic_energy": "Se 80%, Mn 16%"}, {"frequency_cm-1": 197, "symmetry": "B1 (∥ a)", "relative_intensity": 73, "raman_active": true, "kinetic_energy": "Mn 60%, Se 40%", "motion": "stretches Mn–Se"}, {"frequency_cm-1": 198, "symmetry": "A1 (∥ c)", "relative_intensity": 3, "raman_active": true, "kinetic_energy": "Se 93%"}, {"frequency_cm-1": 199, "symmetry": "A2", "relative_intensity": null, "raman_active": true, "kinetic_energy": "Mn 55%, Se 44%", "motion": "stretches Mn–Se"}, {"frequency_cm-1": 209, "symmetry": "A1 (∥ c)", "relative_intensity": 31, "raman_active": true, "kinetic_energy": "Se 59%, Mn 39%", "motion": "stretches Mn–Se"}, {"frequency_cm-1": 211, "symmetry": "B2 (∥ b)", "relative_intensity": 0, "raman_active": true, "kinetic_energy": "Se 64%, Mn 36%", "motion": "stretches Mn–Se"}, {"frequency_cm-1": 229, "symmetry": "A1 (∥ c)", "relative_intensity": 7, "raman_active": true, "kinetic_energy": "Mn 59%, Se 39%", "motion": "stretches Mn–Se"}, {"frequency_cm-1": 232, "symmetry": "B2 (∥ b)", "relative_intensity": 27, "raman_active": true, "kinetic_energy": "Mn 53%, Se 45%", "motion": "stretches Mn–Se"}, {"frequency_cm-1": 256, "symmetry": "B1 (∥ a)", "relative_intensity": 100, "raman_active": true, "kinetic_energy": "Ge 59%, Se 40%", "motion": "stretches Ge–Se"}, {"frequency_cm-1": 261, "symmetry": "A2", "relative_intensity": null, "raman_active": true, "kinetic_energy": "Ge 59%, Se 40%", "motion": "stretches Ge–Se"}, {"frequency_cm-1": 262, "symmetry": "A1 (∥ c)", "relative_intensity": 91, "raman_active": true, "kinetic_energy": "Ge 58%, Se 42%", "motion": "stretches Ge–Se"}, {"frequency_cm-1": 269, "symmetry": "B2 (∥ b)", "relative_intensity": 25, "raman_active": true, "kinetic_energy": "Ge 59%, Se 40%", "motion": "stretches Ge–Se"}, {"frequency_cm-1": 272, "symmetry": "A1 (∥ c)", "relative_intensity": 28, "raman_active": true, "kinetic_energy": "Ge 59%, Se 40%", "motion": "stretches Ge–Se"}, {"frequency_cm-1": 279, "symmetry": "B2 (∥ b)", "relative_intensity": 67, "raman_active": true, "kinetic_energy": "Ge 62%, Se 37%", "motion": "stretches Ge–Se"}]}, "ground_state": {"method": "r²SCAN+rVV10", "program": "dft", "energy_above_hull_meV_per_atom": 21, "magnetic_order": "antiferromagnetic"}, "notes_on_the_results": {"notes": ["HSE06 gave no electronic permittivity. The response to a field didn't converge with the k-points of our usual mesh, and no finer one was run. So PBEsol stood in for HSE06, with a U of 3.9 eV on Mn. In our tests PBEsol+U's value was 8 to 34% above HSE06's in seven magnets, and 81% in one with a narrow gap, so it doesn't compare well with another crystal's in HSE06.", "The second strongest line, at 262 cm⁻¹, is 91% as strong as the strongest, so a small error could make them change places.", "The Born charges, as means over directions and each element's atoms, are 1.07 for Ag, 2.01 for Mn, 2.70 for Ge and −1.71 for Se. A line's dipole needn't follow from the mean Born charges, since their principal values run from −2.67 to −0.93 for Se."]}, "run_times": {"this_property": ["r²SCAN+rVV10 finite-difference Γ-point phonons with their ground state (32 atoms, 54 k-points, spin-polarised): 2.0 min on one H100 GPU.", "r²SCAN+rVV10 single point with Berry-phase polarisation, 43 runs (32 atoms, 80 k-points, spin-polarised): 12 to 46 min each on 16 vCPUs, summing to 18 h.", "r²SCAN+rVV10 single point with Berry-phase polarisation, 6 runs (32 atoms, 80 k-points, spin-polarised): 75 to 78 s each on one H100 GPU, summing to 7.6 min.", "HSE06 single point (32 atoms, 12 k-points, spin-polarised): 2.3 min on 16 vCPUs (AMD EPYC 9R45).", "HSE06 DFPT permittivity and Born charges with their ground state (32 atoms, 12 k-points, spin-polarised): 5.9 h on 32 vCPUs (AMD EPYC).", "PBEsol+U single point, 2 runs (32 atoms, 16 k-points, spin-polarised): 31 to 33 s each on 4 vCPUs.", "PBEsol+U search for the lowest filling of the orbitals (32 atoms, 4 k-points, spin-polarised, light settings): 21 s on 4 vCPUs (AMD EPYC 9R45).", "PBEsol+U single point (32 atoms, 54 k-points, spin-polarised): 90 s on 4 vCPUs (Intel Xeon 6975P-C).", "PBEsol+U single point with band energies (32 atoms, 54 k-points, bands at 68 k-points, spin-polarised): 2.5 min on 16 vCPUs (AMD EPYC).", "PBEsol+U single point with band energies (32 atoms, 54 k-points, bands at 5 k-points, spin-polarised): 3.7 min on 4 vCPUs (Intel Xeon Platinum 8375C).", "PBEsol+U DFPT permittivity and Born charges with their ground state (32 atoms, 54 k-points, further k-points of its own for the field's response, spin-polarised): 19 min on 16 vCPUs (AMD EPYC).", "Together these used 479 vCPU-hours and 9.6 min of an H100."]}}